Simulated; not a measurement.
{"formula": "Mg2ZnGa", "space_group": "Amm2", "property": "plasma frequency and Fermi velocity", "method": {"name": "r²SCAN", "program": "The DFT code and BoltzTraP2 26.3.1", "known_error": "In our tests on 28 metals, its plasma frequencies missed the measured ones by 13% in the median and were mostly too high, most of all in the magnets Fe and FeSn, at 1.7 and 2.6 times the measured."}, "notes": ["BoltzTraP2 interpolated the bands from 478 irreducible k-points. The sums over the Fermi surface are at 300 K, without spin–orbit coupling. The plasma frequency is Drude's, unscreened. All electrons are taken to have one mean free path λ, which isn't calculated. Correlations that make electrons heavier are left out."], "values": {"plasma_frequency_eV": 7.06, "rms_fermi_velocity_1e5_m_per_s": 11.4, "resistivity_times_mean_free_path_1e-16_ohm_m2": 12.0, "lowest_plasma_frequency_eV": 4.93, "highest_plasma_frequency_eV": 8.85, "resistivity_times_mean_free_path_along_best_axis_1e-16_ohm_m2": 8.67, "resistivity_times_mean_free_path_along_worst_axis_1e-16_ohm_m2": 20.7}, "structure": {"cell": {"a": 4.256, "b": 3.373, "c": 10.263}, "sites": [["Mg", "2a", 0, 0, 0], ["Mg", "2b", 0.5, 0, 0.3185], ["Zn", "2a", 0, 0, 0.7308], ["Ga", "2b", 0.5, 0, 0.59]], "relaxed_in": "r²SCAN", "starting_structure": "a calculated one from the Alexandria database"}, "ground_state": {"method": "r²SCAN", "program": "dft", "energy_above_hull_meV_per_atom": 30, "magnetic_order": "none"}, "notes_on_the_results": {"notes": ["The plasma frequency is 8.85 eV along b, 6.85 along a and 4.93 along c, with a root mean square of 7.06. On their own k-mesh, these sums have 0.27 states per eV and atom at the Fermi level.", "The resistivity times λ is 8.67 × 10⁻¹⁶ Ω m² along b, 11.6 along a and 20.7 along c, with a harmonic mean of 12.0."]}, "run_times": {"this_property": ["r²SCAN single point with band energies, 3 runs (4 atoms, 576 k-points): from 16 s (bands at 192 k-points) to 20 s (bands at 478 k-points) on 4 vCPUs (Intel Xeon), summing to 55 s.", "BoltzTraP2, band interpolation and Boltzmann transport, 2 runs (4 atoms, 3 bands): 8 s (192 irreducible k-points) and 8 s (478 irreducible k-points) on 4 vCPUs (AMD EPYC).", "Together these used 4.7 vCPU-minutes."]}}